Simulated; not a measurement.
{"formula": "AuAlO2", "space_group": "R-3m", "property": "spin–orbit splittings at the band edges", "method": {"name": "r²SCAN with spin–orbit coupling", "program": "dft", "known_error": "In our tests on 11 semiconductors with no atom heavier than tellurium, r²SCAN's split-off energies were typically 5% under the measured ones (in Carrier and Wei, arXiv:cond-mat/0403409), while its gaps are usually too narrow, and its spin splittings have had only one test against measurement (Sakano et al., arXiv:1205.3005)."}, "notes": ["The bands, and so the gap, were made self-consistent with spin–orbit coupling, with no atom moved.", "The crystal has an inversion, which with time reversal keeps every level twofold, so no band's spins are split.", "Coordinates of k are in the reciprocal axes of the conventional cell."], "caution": "The crystal's structure or ground state is in some doubt; see the notes after the results.", "structure": {"cell": {"a": 2.9, "c": 18.336}, "sites": [["Au", "3a", 0, 0, 0], ["Al", "3b", 0, 0, 0.5], ["O", "6c", 0, 0, 0.1153]], "relaxed_in": "r²SCAN", "starting_structure": "a calculated one from the Open Quantum Materials Database"}, "values": {"r²SCAN_gap_without_the_coupling_eV": 0.94, "r²SCAN_gap_with_the_coupling_eV": 0.89, "valence_top_at": "zone-boundary point k = (0, 0.5, 1)", "conduction_bottom_at": "Γ", "valence_spin_splitting_meV": 0, "valence_spin_splitting_coefficient_α_eV_Å": 0, "conduction_spin_splitting_meV": 0, "conduction_spin_splitting_coefficient_α_eV_Å": 0}, "ground_state": {"method": "r²SCAN", "program": "dft", "energy_above_hull_meV_per_atom": 15, "magnetic_order": "none"}, "notes_on_the_results": {"notes": ["Without the coupling, neither edge is a threefold level that lies clear of the other bands, so no split-off energy is given.", "The remaining notes are on the crystal's structure and ground state.", "In our tests on compounds of Rh, Ir, Pd, Pt or Au with oxygen or a halogen, so narrow a gap in r²SCAN was typically 45 to 65% narrower than HSE06's, which may itself be too wide."]}, "run_times": {"this_property": ["r²SCAN+SOC single point with band energies (4 atoms, 432 k-points, with a search for the band edges over many further k-points): 9 s on 4 vCPUs (AMD EPYC)."]}}